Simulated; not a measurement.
{"formula": "SrZnCr2O8", "space_group": "R-3", "property": "band gap under pressure", "method": {"name": "r²SCAN, from cells of slightly less and more volume with the shape and atoms relaxed, at 0 K", "program": "dft", "known_error": "In our tests of r²SCAN on nine mostly stiff crystals without moments, the gap's dE/d ln V was on average 1.0 eV from the measured one and its dE/dP 7 meV per GPa, though a soft crystal's error per GPa can be many times that."}, "notes": ["The remaining notes are on the crystal's structure and ground state.", "In a chromate or an alkali metal's vanadate, the gap in r²SCAN can be too wide, as four were by 15 to 23% in our tests."], "caution": "Some of these results are doubtful; see the notes after them.", "structure": {"cell": {"a": 4.942, "c": 21.177}, "sites": [["Sr", "3a", 0, 0, 0], ["Zn", "3b", 0, 0, 0.5], ["Cr", "6c", 0, 0, 0.2468], ["O", "6c", 0, 0, 0.3241], ["O", "18f", 0.0033, 0.3198, 0.2246]], "relaxed_in": "r²SCAN", "starting_structure": "a calculated one from the Alexandria database"}, "values": {"gap_slope_with_pressure_meV_per_GPa": -5.3, "gap_slope_with_log_volume_eV": 0.33, "least_direct_gap_slope_with_log_volume_eV": 0.45, "hydrostatic_bulk_modulus_GPa": 61.3}, "ground_state": {"method": "r²SCAN", "program": "dft", "energy_above_hull_meV_per_atom": 55, "band_gap_eV": 2.86, "magnetic_order": "none"}, "notes_on_the_results": {"notes": ["With 2% less and more volume (steps of 0.02 in ln V), and the shape and atoms relaxed, the pressure changes by +1.30 and −1.15 GPa, which is a bulk modulus of 61.3 GPa. Each 1% of volume changes a by 0.24% and c by 0.51%.", "The r²SCAN gap changes by −6 meV when squeezed and by +7 meV when stretched, so dE/d ln V is 0.33 eV and dE/dP is −5.3 meV per GPa.", "The least direct gap changes by −10 meV when squeezed and by +8 meV when stretched, so its dE/d ln V is 0.45 eV and its dE/dP is −7.3 meV per GPa.", "A slope of under 1 eV in the volume is within the method's error, so even its sign is unsure."]}, "run_times": {"this_property": ["r²SCAN relaxation in a fixed cell, 5 runs (12 atoms, 256 k-points): from 8 s (1 step) to 12 s (5 steps) on 16 vCPUs (AMD EPYC), summing to 49 s.", "r²SCAN single point with band energies, 3 runs (12 atoms, 81 k-points, bands at 52 k-points): 10 to 11 s each on 4 vCPUs (AMD EPYC), summing to 31 s.", "Together these used 15 vCPU-minutes."]}}